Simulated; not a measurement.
{"series": "added X (6.7 per nm², or 3/4 for each (1×1) cell of the unreconstructed face), on bare Al(110)", "what_changes": "the halogen X", "about": "These values are gathered from the members' own records, and the series may have further members that aren't given here. A pair of members is compared in the methods that have both. The methods disagree on it if two put it in opposite orders, each by more than any stated margin, and it's otherwise too close to tell if one is within that margin. Signs are counted likewise. A percentage is null where the mean size is within the margin. Agreement between methods doesn't show that they're right.", "quantities": [{"quantity": "the mean energy of 1/2 X₂(g) → X(surface), in eV", "methods_and_checks": ["r²SCAN+rVV10, on the lowest structures that a search on learned potentials and DFT's relaxations found. A mean or a change counts from the starting surface. RPBE and rev-vdW-DF2 are single points on the r²SCAN+rVV10 structures and lattice, and of those only rev-vdW-DF2 has dispersion. The cell keeps the untreated lattice, so a modified layer can be strained. Energies have no zero-point, thermal or spin–orbit terms, and none is a barrier. Against measurements, r²SCAN+rVV10 overbound atoms on metals by a mean 12% of their bonds (28% for halogens), where RPBE erred by 5%, and its shifts of levels were off by 38%. Both missed our marks."], "members": [{"member": "F", "note": "Back bonds broken in the cell: 6. Added atoms that lie beneath a neighbour: 0. Atoms other than H, N, O, S and halogens that lie over 1.2 Å from the starting places that they best match: 1 Al (up to 5.2 Å; 1 lifted by over 1.5 Å, and at most 2.3).", "r²SCAN+rVV10": -4.81, "RPBE": -4.25, "rev-vdW-DF2": -4.56}, {"member": "Cl", "note": "The added atoms lie on the surface, and break none of its back bonds.", "r²SCAN+rVV10": -2.49, "RPBE": -2.01, "rev-vdW-DF2": -2.29}, {"member": "Br", "note": "The added atoms lie on the surface, and break none of its back bonds.", "r²SCAN+rVV10": -2.15, "RPBE": -1.62, "rev-vdW-DF2": -1.96}, {"member": "I", "note": "The added atoms lie on the surface, and break none of its back bonds.", "r²SCAN+rVV10": -1.64, "RPBE": -1.05, "rev-vdW-DF2": -1.49}], "agreement": {"margin": 0.03, "all methods": {"on_each_member's_sign": {"agree": 4, "disagree": 0}, "on_each_pair's_order": {"agree": 6, "disagree": 0}}, "RPBE against r²SCAN+rVV10": {"on_each_member's_sign": {"agree": 4, "disagree": 0}, "on_each_pair's_order": {"agree": 6, "disagree": 0}, "mean_difference": 0.54, "mean_absolute_difference_as_percent_of_the_mean_size": 19.5, "mean_absolute_difference_in_changes_between_members_as_percent_of_their_mean_size": 3.7}, "rev-vdW-DF2 against r²SCAN+rVV10": {"on_each_member's_sign": {"agree": 4, "disagree": 0}, "on_each_pair's_order": {"agree": 6, "disagree": 0}, "mean_difference": 0.198, "mean_absolute_difference_as_percent_of_the_mean_size": 7.1, "mean_absolute_difference_in_changes_between_members_as_percent_of_their_mean_size": 3.1}}}, {"quantity": "the change of the work function, in eV", "methods_and_checks": [{"for": ["F"], "about": "r²SCAN+rVV10, on the lowest structures that a search on learned potentials and DFT's relaxations found. A mean or a change counts from the starting surface. RPBE and rev-vdW-DF2 are single points on the r²SCAN+rVV10 structures and lattice, and of those only rev-vdW-DF2 has dispersion. The cell keeps the untreated lattice, so a modified layer can be strained. Energies have no zero-point, thermal or spin–orbit terms, and none is a barrier. Against measurements, r²SCAN+rVV10 overbound atoms on metals by a mean 12% of their bonds (28% for halogens), where RPBE erred by 5%, and its shifts of levels were off by 38%. Both missed our marks. A rebuilt layer's shift of levels depends on the structure that its search ended in, which all the methods share. In 76 such layers a second search moved it by a mean 22% (0.24 eV) in r²SCAN+rVV10, and by up to 2 eV, with a change of sign. It moved 78 plain overlayers' shifts by a mean 4%, and seven of those by 0.05 to 0.5 eV."}, {"for": ["Cl", "Br", "I"], "about": "r²SCAN+rVV10, on the lowest structures that a search on learned potentials and DFT's relaxations found. A mean or a change counts from the starting surface. RPBE and rev-vdW-DF2 are single points on the r²SCAN+rVV10 structures and lattice, and of those only rev-vdW-DF2 has dispersion. The cell keeps the untreated lattice, so a modified layer can be strained. Energies have no zero-point, thermal or spin–orbit terms, and none is a barrier. Against measurements, r²SCAN+rVV10 overbound atoms on metals by a mean 12% of their bonds (28% for halogens), where RPBE erred by 5%, and its shifts of levels were off by 38%. Both missed our marks."}], "members": [{"member": "F", "r²SCAN+rVV10": 0.93, "RPBE": 0.92, "rev-vdW-DF2": 0.94}, {"member": "Cl", "r²SCAN+rVV10": 0.97, "RPBE": 0.99, "rev-vdW-DF2": 1.0}, {"member": "Br", "r²SCAN+rVV10": 0.83, "RPBE": 0.79, "rev-vdW-DF2": 0.83}, {"member": "I", "r²SCAN+rVV10": 0.55, "RPBE": 0.49, "rev-vdW-DF2": 0.54}], "agreement": {"margin": 0.03, "all methods": {"on_each_member's_sign": {"agree": 4, "disagree": 0}, "on_each_pair's_order": {"agree": 6, "disagree": 0}}, "RPBE against r²SCAN+rVV10": {"on_each_member's_sign": {"agree": 4, "disagree": 0}, "on_each_pair's_order": {"agree": 6, "disagree": 0}, "mean_difference": -0.0225, "mean_absolute_difference_as_percent_of_the_mean_size": 4.0, "mean_absolute_difference_in_changes_between_members_as_percent_of_their_mean_size": 19.9}, "rev-vdW-DF2 against r²SCAN+rVV10": {"on_each_member's_sign": {"agree": 4, "disagree": 0}, "on_each_pair's_order": {"agree": 6, "disagree": 0}, "mean_difference": 0.0075, "mean_absolute_difference_as_percent_of_the_mean_size": 1.5, "mean_absolute_difference_in_changes_between_members_as_percent_of_their_mean_size": 9.6}}}, {"quantity": "the energy to take off AlX(g), in eV", "methods_and_checks": ["r²SCAN+rVV10. Each value is one local removal from the lowest structure that a search found, with ligands from within 5 Å. What stays behind was only relaxed, so a value is an upper bound, and can jump by several eV between members with the atom that was within reach and how well its hole heals. All the methods share those structures, so their agreement doesn't make such a jump a trend in etching. None has been checked against a measurement. RPBE and rev-vdW-DF2 are single points on the r²SCAN+rVV10 structures and lattice, and of those only rev-vdW-DF2 has dispersion. The cell keeps the untreated lattice, so a modified layer can be strained. Energies have no zero-point, thermal or spin–orbit terms, and none is a barrier."], "members": [{"member": "F", "note": "Bonds cut: 7 Al–Al and 2 Al–F. It had none of its 1 ligand, and took 1 from other atoms.", "r²SCAN+rVV10": 2.75, "RPBE": 1.72, "rev-vdW-DF2": 2.04}, {"member": "Cl", "note": "Bonds cut: 7 Al–Al and 2 Al–Cl. It had 1 of its 1 ligand already. With the rest in its lowest known form it would be 2.44 eV in r²SCAN+rVV10.", "r²SCAN+rVV10": 2.55, "RPBE": 1.49, "rev-vdW-DF2": 1.99}, {"member": "Br", "note": "Bonds cut: 7 Al–Al and 2 Al–Br. It had 1 of its 1 ligand already.", "r²SCAN+rVV10": 2.65, "RPBE": 1.5, "rev-vdW-DF2": 2.08}, {"member": "I", "note": "Bonds cut: 7 Al–Al and 1 Al–I. It had 1 of its 1 ligand already.", "r²SCAN+rVV10": 2.59, "RPBE": 1.24, "rev-vdW-DF2": 2.08}], "agreement": {"margin": 0.03, "all methods": {"on_each_member's_sign": {"agree": 4, "disagree": 0}, "on_each_pair's_order": {"agree": 1, "disagree": 3, "too_close_to_tell": 2}}, "RPBE against r²SCAN+rVV10": {"on_each_member's_sign": {"agree": 4, "disagree": 0}, "on_each_pair's_order": {"agree": 4, "disagree": 1, "too_close_to_tell": 1}, "mean_difference": -1.15, "mean_absolute_difference_as_percent_of_the_mean_size": 43.5, "mean_absolute_difference_in_changes_between_members_as_percent_of_their_mean_size": 159.1}, "rev-vdW-DF2 against r²SCAN+rVV10": {"on_each_member's_sign": {"agree": 4, "disagree": 0}, "on_each_pair's_order": {"agree": 3, "disagree": 2, "too_close_to_tell": 1}, "mean_difference": -0.587, "mean_absolute_difference_as_percent_of_the_mean_size": 22.3, "mean_absolute_difference_in_changes_between_members_as_percent_of_their_mean_size": 92.4}}}, {"quantity": "the energy to take off AlX₃(g), in eV", "methods_and_checks": ["r²SCAN+rVV10. Each value is one local removal from the lowest structure that a search found, with ligands from within 5 Å. What stays behind was only relaxed, so a value is an upper bound, and can jump by several eV between members with the atom that was within reach and how well its hole heals. All the methods share those structures, so their agreement doesn't make such a jump a trend in etching. None has been checked against a measurement. RPBE and rev-vdW-DF2 are single points on the r²SCAN+rVV10 structures and lattice, and of those only rev-vdW-DF2 has dispersion. The cell keeps the untreated lattice, so a modified layer can be strained. Energies have no zero-point, thermal or spin–orbit terms, and none is a barrier."], "members": [{"member": "F", "note": "Bonds cut: 6 Al–Al and 6 Al–F. It had none of its 3 ligands, and took 3 from other atoms.", "r²SCAN+rVV10": 2.74, "RPBE": 1.4, "rev-vdW-DF2": 2.3}, {"member": "Cl", "note": "Bonds cut: 7 Al–Al and 3 Al–Cl. It had 2 of its 3 ligands, and took 1 from other atoms. With the rest in its lowest known form it would be 1.63 eV in r²SCAN+rVV10.", "r²SCAN+rVV10": 1.73, "RPBE": 0.52, "rev-vdW-DF2": 1.45}, {"member": "Br", "note": "Bonds cut: 7 Al–Al and 4 Al–Br. It had 1 of its 3 ligands, and took 2 from other atoms. With the rest in its lowest known form it would be 1.87 eV in r²SCAN+rVV10.", "r²SCAN+rVV10": 2.02, "RPBE": 0.51, "rev-vdW-DF2": 1.72}, {"member": "I", "note": "Bonds cut: 7 Al–Al and 4 Al–I. It had 2 of its 3 ligands, and took 1 from other atoms.", "r²SCAN+rVV10": 1.94, "RPBE": -0.13, "rev-vdW-DF2": 1.65}], "agreement": {"margin": 0.03, "all methods": {"on_each_member's_sign": {"agree": 3, "disagree": 1}, "on_each_pair's_order": {"agree": 4, "disagree": 1, "too_close_to_tell": 1}}, "RPBE against r²SCAN+rVV10": {"on_each_member's_sign": {"agree": 3, "disagree": 1}, "on_each_pair's_order": {"agree": 4, "disagree": 1, "too_close_to_tell": 1}, "mean_difference": -1.53, "mean_absolute_difference_as_percent_of_the_mean_size": 72.7, "mean_absolute_difference_in_changes_between_members_as_percent_of_their_mean_size": 88.4}, "rev-vdW-DF2 against r²SCAN+rVV10": {"on_each_member's_sign": {"agree": 4, "disagree": 0}, "on_each_pair's_order": {"agree": 6, "disagree": 0}, "mean_difference": -0.328, "mean_absolute_difference_as_percent_of_the_mean_size": 15.5, "mean_absolute_difference_in_changes_between_members_as_percent_of_their_mean_size": 15.8}}}]}